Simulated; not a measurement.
{"subject": "A step of wet etching: the W–O bond of WO₂(OH)–OWO₂OH, attacked in water by HF, with no further water molecules", "context": "The cluster is a free molecule that stands for one site of WO₃, as on the metal in an oxidising bath, with no lattice to hold it. A metal starts with at most four neighbours here, fewer than it has in many solids, and so may react far more easily than its film. Its levels include its uptake of water, which is taken to be fast, so they aren't like for like with a nonmetal's. It can take up only the case's own few waters, which it shares with any second metal, so it may still have too few. The etchant is met in dilute HF. Clusters and etchants are crossed systematically, so this needn't be a workable etch, and one step's rate isn't a film's etch rate.", "cluster_smiles": "[O]=[W](=[O])([OH])[O:2][W:1](=[O])(=[O])[OH]", "etchant_smiles": "[FH:3]", "numbered_atoms": "1 is the centre, 2 leaves it, and 3 or an atom like it attacks. Protons on N, O, S and halogens are free to move, so the names are of the starting forms.", "total_charge": 0, "method": {"search": "A learned potential (OrbMol-v2), with a correction for the solvent that we fitted to DFT, searched at random for the complexes, intermediates and saddles, with protons passing directly or by way of the other molecules. It kept only paths on which the named etchant breaks the named bond, though a water may bind the centre too, and which leave the cluster's other bonds whole. So an attack by another of the molecules, on another bond or on a capping group may be faster. It also left out structures with a further bridge to a metal, which can be much lower. Most of that search ran on a quicker network that we taught to copy the potential, which then refined the lowest. A second search tried more of the waters on each metal, and other ways of sharing them and their protons, at the minima and saddles of the likelier paths, and a third did so again at those that then seemed to decide the barrier. DFT converged those that seemed clearly lower, and ωB97M-V chose among them. B3LYP-D4 binds each of a metal's ligands about 10 kJ/mol more weakly than ωB97M-V. That, and its liking for H₃O⁺, were then allowed for in choosing those forms, the paths and the side wells. All structures are closed shells, so no path by way of radicals, or of the solid's own electrons and holes, was searched.", "structures_and_vibrations": "B3LYP-D4 in PySCF, in a C-PCM continuum of water with SMD's radii (but at least 2 Å for metals), then converged the lowest candidates, followed each saddle downhill to both its ends by relaxations in short steps, and gave the vibrations, by differences of its forces. Its basis is def2-SVP on H to F, and def2-TZVP on heavier atoms without the main groups' f functions, with diffuse functions on N, chalcogens and halogens. Every structure, vibration and energy here is from DFT or beyond. ", "energies": "Final energies are single points by PySCF, in the def2-TZVPD basis with density fitting, in SMD's continuum of water at 25 °C, with SMD18's radii for Br and I and at least 2 Å for each metal. Elements past Kr have def2's scalar-relativistic core potentials, and there is no other relativity, no spin–orbit coupling and no counterpoise correction. The second continuum is C-PCM, with 1.2 times the van der Waals radii (1.32 Å for H, and at least 2.4 Å for metals) and no surface tensions. The values in a vacuum are on the same structures. There most ions with two or more negative charges don't bind their last electrons, which only the basis holds in. CCSD(T) is a composite estimate of its basis limit in a vacuum, with ωB97M-V's solvation energy added: Hartree–Fock in quadruple zeta, MP2's correlation extrapolated from triple and quadruple zeta (both by PySCF), and Psi4's DLPNO-CCSD(T) less its local MP2 in triple zeta, with its normal cut-offs, but for a tight one on pairs and looser ones on triples. The bases are jun-cc-pV(n+d)Z for H, B to F and Al to Cl, cc-pwCVnZ for the d block, and aug-cc-pwCVnZ less its highest diffuse shell for the heavier p block, with core potentials from Cu on. The d block's outer cores and the heavier p block's d shells are correlated, and other cores are frozen. On 14 small reactions of ours, the local approximation was 0.014 eV (0.6% of their mean size) from canonical CCSD(T) on average, and at most 0.04 eV (3%), and bound every complex a little too weakly.", "charges_and_bond_orders": "Charges, Wiberg's bond orders (both in intrinsic atomic orbitals) and frontier levels are ωB97M-V's in SMD. Atoms are numbered by their lines in that point's own structure, and angles are in degrees.", "free_energies": "A free energy adds to each method's energy the zero-point and thermal terms of a rigid rotor and harmonic oscillator, with Grimme's free-rotor entropy for soft modes, at 1 mol/L. Each state is the lowest arrangement that was found for it, with no symmetry number or entropy of conformers, so values are for one bond. Changes of conformer and of hydrogen bonds, the moves of protons away from an intermediate's centre or within the reactants' and products' complexes, and a metal's uptake of water are all taken to be fast.", "barriers_and_rates": "The barrier is the largest rise in free energy along the path, from the separate reactants, their complex, or any intermediate that is reached before that rise's top. B3LYP-D4, with estimated thermal terms, judges which minima off the path are so reached. But where such a minimum seemed deep enough to raise the barrier, and its way in lay within about 30 kJ/mol of that top, ωB97M-V at 25 °C settles it for all methods. Every method's barrier is along the path that is lowest by ωB97M-V, which needn't be its own lowest. Rates are Eyring's, with no tunnelling or recrossing. The continuum is that of pure water at 25 °C at every temperature, which is a rough stand-in for a hot or concentrated bath, and its own entropy is counted in the energy. Bringing molecules together costs a gas's entropy here, so a barrier from the separate reactants probably grows too fast with temperature, by roughly 15 kJ/mol in 100 K, and these rates give no reliable activation energy."}, "known_errors": "These calculations missed their check against measurements, in every method. On 31 measured rates of molecules in water, ωB97M-V's barriers are 13 kJ/mol (17%) off on average, which is over a hundredfold in rate. It orders 49 of 53 clearly different pairs of molecules' rates rightly, but its differences are about as far off as the measured ones are large. Against 19 etch rates of Si, Ge and their compounds, each taken as one site's barrier, it's 27 kJ/mol (30%) off, and orders only 16 of 21 clear pairs rightly, so it doesn't predict selectivities. Its 22 activation energies are 30 kJ/mol (51%) too low on average. No molecule tested an oxidation, fluoride's attack on Si, or any bond of Si or Ge but Si–O, and nothing tested HfO₂, ZrO₂, a low-k film or any III–V compound but AlN. For metals, ωB97M-V's barriers are 15 kJ/mol (29%) too low on average for eight exchanges on dissolved Al and Ga. Against nine etch rates of metals' oxides they are 44 (54%) too low, and order only 8 of 14 clear pairs rightly. In our own tests, three new searches in place of the one, with an earlier and less thorough way of following them up, moved 102 barriers by 4 kJ/mol (6%) on average, 13 of them by over 10, and by at most 26. Converging and vibrating the structures again in a triple-zeta basis on every atom moved 21 smaller cases' barriers by 1.2 kJ/mol (1.4%) on average, and by at most 4. The forces leave out the grid's response. Adding it, on a finer grid, moved 34 structures' free energies by 0.3 kJ/mol on average (0.4% of a typical barrier), and by at most 3.", "separate_reactants": {"about": "The zero of every level is the cluster alone at 1 mol/L, and the etchant together with its waters at 1 mol/L, each in the continuum. Its metal has taken up no more water there, so the other levels include any that it then binds.", "cluster": {"centre": "W6", "centre's_charge": 2.16, "centre's_neighbours": [{"atoms": "W6–O5", "group": "O(W), which leaves", "length_ang": 1.892, "bond_order": 0.8, "charge": -0.81, "hydrogen_bonds_accepted": 0}, {"atoms": "W6–O7", "group": "OH", "length_ang": 1.877, "bond_order": 0.91, "charge": -0.78, "hydrogen_bonds_accepted": 0, "angle_from_the_leaving_atom": 113}, {"atoms": "W6–O8", "group": "O", "length_ang": 1.726, "bond_order": 1.68, "charge": -0.71, "hydrogen_bonds_accepted": 0, "angle_from_the_leaving_atom": 110}, {"atoms": "W6–O9", "group": "O", "length_ang": 1.725, "bond_order": 1.69, "charge": -0.71, "hydrogen_bonds_accepted": 0, "angle_from_the_leaving_atom": 109}], "highest_filled_eV": -11.31, "lowest_empty_eV": 0.129, "imaginary_modes_counted_as_real_per_cm": ["20i"]}, "etchant_with_its_waters": {"molecules": "HF", "highest_filled_eV": -14.328}}, "mechanism": "binding first: the metal takes a new group, beside its waters or in place of one, and the bond breaks afterwards", "lowest_path_found": [{"point": "the reactants' complex", "molecules": "W₂H₂O₇ + HF", "free_energy_at_25_C_kJ_per_mol": {"ωB97M-V": 9.2, "PBE0-D3(BJ)": 4.3, "r²SCAN-D4": 1.9, "LC-ωPBE-D3(BJ)": 10.0, "ωB97M-V in C-PCM": 19.3}, "energy_without_thermal_terms_by_ωB97M-V_kJ_per_mol": -30.0, "centre": "W6", "centre's_charge": 2.19, "centre's_neighbours": [{"atoms": "W6–O5", "group": "O(W), which leaves", "length_ang": 1.883, "bond_order": 0.84, "charge": -0.8, "hydrogen_bonds_accepted": 0}, {"atoms": "W6–O7", "group": "O", "length_ang": 1.717, "bond_order": 1.73, "charge": -0.67, "hydrogen_bonds_accepted": 0, "angle_from_the_leaving_atom": 109}, {"atoms": "W6–O8", "group": "OH", "length_ang": 1.868, "bond_order": 0.94, "charge": -0.76, "hydrogen_bonds_accepted": 0, "angle_from_the_leaving_atom": 112}, {"atoms": "W6–O9", "group": "O", "length_ang": 1.746, "bond_order": 1.52, "charge": -0.71, "hydrogen_bonds_accepted": 1, "angle_from_the_leaving_atom": 109}], "imaginary_modes_counted_as_real_per_cm": ["22i"]}, {"point": "saddle 1", "what": "Between the two ends of its descents, W6–F10 forms and H13 moves from F10 to O1.", "unstable_mode_per_cm": "540i", "that_mode_mostly_changes": ["F10–H13", "O1–H13"], "free_energy_at_25_C_kJ_per_mol": {"ωB97M-V": 21.9, "PBE0-D3(BJ)": 21.3, "r²SCAN-D4": 6.6, "LC-ωPBE-D3(BJ)": 21.8, "ωB97M-V in C-PCM": 16.5}, "energy_without_thermal_terms_by_ωB97M-V_kJ_per_mol": -10.6, "centre": "W6", "centre's_charge": 2.12, "centre's_neighbours": [{"atoms": "W6–O5", "group": "O(W), which leaves", "length_ang": 1.973, "bond_order": 0.62, "charge": -0.78, "hydrogen_bonds_accepted": 0}, {"atoms": "W6–O7", "group": "O", "length_ang": 1.722, "bond_order": 1.71, "charge": -0.69, "hydrogen_bonds_accepted": 0, "angle_from_the_leaving_atom": 109}, {"atoms": "W6–O8", "group": "O", "length_ang": 1.724, "bond_order": 1.73, "charge": -0.67, "hydrogen_bonds_accepted": 0, "angle_from_the_leaving_atom": 97}, {"atoms": "W6–O9", "group": "OH", "length_ang": 1.9, "bond_order": 0.86, "charge": -0.8, "hydrogen_bonds_accepted": 0, "angle_from_the_leaving_atom": 133}, {"atoms": "W6–F10", "group": "F", "length_ang": 2.276, "bond_order": 0.21, "charge": -0.57, "hydrogen_bonds_accepted": 1, "angle_from_the_leaving_atom": 79}], "other_changing_bonds": [{"atoms": "O1–H13", "length_ang": 1.2, "bond_order": 0.42}, {"atoms": "F10–H13", "length_ang": 1.165, "bond_order": 0.38}], "other_imaginary_modes_counted_as_real_per_cm": ["16i"]}, {"point": "intermediate 1", "what": "an intermediate with the bond whole, and a new group other than water on the metal", "molecules": "W₂H₃O₇F", "free_energy_at_25_C_kJ_per_mol": {"ωB97M-V": -33.7, "PBE0-D3(BJ)": -29.8, "r²SCAN-D4": -40.8, "LC-ωPBE-D3(BJ)": -34.5, "ωB97M-V in C-PCM": -40.2}, "energy_without_thermal_terms_by_ωB97M-V_kJ_per_mol": -80.9, "centre": "W6", "centre's_charge": 2.16, "centre's_neighbours": [{"atoms": "W6–O5", "group": "O(W), which leaves", "length_ang": 1.942, "bond_order": 0.69, "charge": -0.8, "hydrogen_bonds_accepted": 0}, {"atoms": "W6–O7", "group": "OH₂", "length_ang": 2.18, "bond_order": 0.33, "charge": -0.7, "hydrogen_bonds_accepted": 0, "angle_from_the_leaving_atom": 79}, {"atoms": "W6–O8", "group": "O", "length_ang": 1.721, "bond_order": 1.73, "charge": -0.67, "hydrogen_bonds_accepted": 0, "angle_from_the_leaving_atom": 98}, {"atoms": "W6–O9", "group": "O", "length_ang": 1.721, "bond_order": 1.73, "charge": -0.68, "hydrogen_bonds_accepted": 0, "angle_from_the_leaving_atom": 99}, {"atoms": "W6–F10", "group": "F", "length_ang": 1.92, "bond_order": 0.61, "charge": -0.55, "hydrogen_bonds_accepted": 0, "angle_from_the_leaving_atom": 153}]}, {"point": "saddle 2", "what": "Between the two ends of its descents, W6–O5 breaks.", "unstable_mode_per_cm": "62i", "that_mode_mostly_changes": ["O5–W6"], "free_energy_at_25_C_kJ_per_mol": {"ωB97M-V": 9.1, "PBE0-D3(BJ)": 13.7, "r²SCAN-D4": 3.1, "LC-ωPBE-D3(BJ)": 12.0, "ωB97M-V in C-PCM": 10.9}, "energy_without_thermal_terms_by_ωB97M-V_kJ_per_mol": -35.9, "centre": "W6", "centre's_charge": 2.18, "centre's_neighbours": [{"atoms": "W6–O5", "group": "O(W), which leaves", "length_ang": 2.909, "bond_order": 0.06, "charge": -0.72, "hydrogen_bonds_accepted": 0}, {"atoms": "W6–O7", "group": "OH", "length_ang": 1.867, "bond_order": 0.94, "charge": -0.77, "hydrogen_bonds_accepted": 0, "angle_from_the_leaving_atom": 78}, {"atoms": "W6–O8", "group": "O", "length_ang": 1.725, "bond_order": 1.67, "charge": -0.7, "hydrogen_bonds_accepted": 1, "angle_from_the_leaving_atom": 78}, {"atoms": "W6–O9", "group": "O", "length_ang": 1.72, "bond_order": 1.72, "charge": -0.68, "hydrogen_bonds_accepted": 0, "angle_from_the_leaving_atom": 174}, {"atoms": "W6–F10", "group": "F", "length_ang": 1.887, "bond_order": 0.68, "charge": -0.52, "hydrogen_bonds_accepted": 0, "angle_from_the_leaving_atom": 70}]}, {"point": "the products' complex", "molecules": "WH₂O₄ + WHO₃F", "free_energy_at_25_C_kJ_per_mol": {"ωB97M-V": 6.0, "PBE0-D3(BJ)": 1.4, "r²SCAN-D4": -4.3, "LC-ωPBE-D3(BJ)": 4.6, "ωB97M-V in C-PCM": 8.4}, "energy_without_thermal_terms_by_ωB97M-V_kJ_per_mol": -35.4, "centre": "W6", "centre's_charge": 2.22, "centre's_neighbours": [{"atoms": "W6–O5", "group": "OH(W), which leaves", "length_ang": 3.93, "bond_order": 0, "charge": -0.78, "hydrogen_bonds_accepted": 0}, {"atoms": "W6–O7", "group": "O", "length_ang": 1.72, "bond_order": 1.71, "charge": -0.69, "hydrogen_bonds_accepted": 0}, {"atoms": "W6–O8", "group": "O", "length_ang": 1.732, "bond_order": 1.61, "charge": -0.7, "hydrogen_bonds_accepted": 1}, {"atoms": "W6–O9", "group": "OH", "length_ang": 1.845, "bond_order": 1.02, "charge": -0.75, "hydrogen_bonds_accepted": 0}, {"atoms": "W6–F10", "group": "F", "length_ang": 1.882, "bond_order": 0.69, "charge": -0.51, "hydrogen_bonds_accepted": 0}]}], "barrier": {"at_25_C_kJ_per_mol": {"ωB97M-V": 42.8, "PBE0-D3(BJ)": 43.5, "r²SCAN-D4": 43.9, "LC-ωPBE-D3(BJ)": 46.5, "ωB97M-V in C-PCM": 51.2}, "range_over_the_methods_kJ_per_mol": 8.4, "that_range_as_percent_of_ωB97M-V's_barrier": 20, "by_ωB97M-V_it_runs": "from intermediate 1 to saddle 2", "its_parts_by_ωB97M-V_kJ_per_mol": {"energy_in_a_vacuum": 26.1, "the_continuum": 18.9, "zero_point_energy": -3.7, "thermal_enthalpy": -2.0, "minus_T_times_entropy": 3.4}, "the_same_rise_by_the_structures'_B3LYP-D4_kJ_per_mol": 44.8}, "rates": [{"celsius": 25, "barrier_by_ωB97M-V_kJ_per_mol": 42.8, "log10_of_the_rate_per_second_with_1_mol_per_L_of_etchant": {"ωB97M-V": 5.3, "PBE0-D3(BJ)": 5.2, "r²SCAN-D4": 5.1, "LC-ωPBE-D3(BJ)": 4.6, "ωB97M-V in C-PCM": 3.8}}, {"celsius": 80, "barrier_by_ωB97M-V_kJ_per_mol": 43.4, "log10_of_the_rate_per_second_with_1_mol_per_L_of_etchant": {"ωB97M-V": 6.5, "PBE0-D3(BJ)": 6.3, "r²SCAN-D4": 6.3, "LC-ωPBE-D3(BJ)": 5.9, "ωB97M-V in C-PCM": 5.2}}], "net_reaction": {"about": "That bond's reaction with the neutral reagent, between separate molecules in the continuum with no explicit water, each at 1 mol/L but for water, which is pure. Against eight measured equilibria, ωB97M-V's net reactions are 28 kJ/mol (109%) too favourable for the four in which HF replaces a borate's OH, and 6 (47%) off on average for the rest. Against the NBS tables (Wagman et al., J. Phys. Chem. Ref. Data 11, Suppl. 2, 1982), ωB97M-V in SMD hydrates a lone HF 14 kJ/mol (43%) too weakly, and a water 4 kJ/mol (16%) too strongly, which by itself makes the side with HF too high.", "smiles": "F + [O]=[W](=[O])([OH])[O][W](=[O])(=[O])[OH] >> [O]=[W](=[O])([OH])[F] + [O]=[W](=[O])([OH])[OH]", "free_energy_at_25_C_kJ_per_mol": {"ωB97M-V": -12.1, "PBE0-D3(BJ)": -7.8, "r²SCAN-D4": -14.9, "LC-ωPBE-D3(BJ)": -10.4, "CCSD(T)": 1.3, "ωB97M-V in C-PCM": -11.5}, "energy_without_thermal_terms_by_ωB97M-V_kJ_per_mol": -3.3}, "starts_in_the_search": 12128, "series": ["MO₂(OH)–OMO₂OH, in which what changes is the element M", "WO₂(OH)–OWO₂OH with each etchant"], "structures_ang": {"the separate cluster": ["O -0.228 2.588 -0.839", "W -0.956 1.049 -1.123", "O -0.570 0.574 -2.736", "O -2.811 1.260 -0.918", "O -0.239 -0.227 0.076", "W 1.154 -0.671 1.278", "O 2.332 -1.953 0.576", "O 2.083 0.738 1.639", "O 0.449 -1.233 2.748", "H -3.438 0.774 -1.482", "H 2.223 -2.899 0.780"], "the reactants' complex": ["O 1.434 -0.457 -2.536", "W 1.579 0.598 -1.178", "O 3.199 1.189 -1.125", "O 0.445 2.070 -1.394", "O 1.168 -0.380 0.405", "W -0.345 -1.142 1.226", "O -0.264 -2.850 1.063", "O -0.488 -0.662 3.026", "O -1.775 -0.592 0.390", "F -2.154 1.152 -1.372", "H -0.509 1.881 -1.566", "H -2.038 0.470 -0.682", "H -0.251 -1.278 3.744"], "saddle 1": ["O -2.105 0.170 -0.383", "W -1.337 0.599 1.179", "O -1.763 2.207 1.583", "O -1.853 -0.599 2.507", "O 0.442 0.478 0.750", "W 1.713 0.054 -0.699", "O 1.838 1.401 -1.763", "O 3.149 0.116 0.254", "O 2.124 -1.553 -1.626", "F -0.262 -0.512 -1.676", "H -2.241 -0.334 3.361", "H 1.541 -1.812 -2.360", "H -1.246 -0.215 -1.128"], "intermediate 1": ["O -1.620 1.597 0.173", "W -1.010 0.580 1.446", "O -2.302 -0.413 2.017", "O -0.319 1.673 2.809", "O 0.290 -0.482 0.643", "W 1.120 -1.224 -0.948", "O 0.109 0.515 -1.789", "O 2.746 -1.255 -0.386", "O 0.527 -2.834 -0.824", "F 1.497 -1.243 -2.831", "H -0.429 1.452 3.751", "H -0.576 1.039 -1.311", "H -0.032 0.596 -2.748"], "saddle 2": ["O 0.299 -1.968 0.486", "W 0.262 -1.242 -1.258", "O 1.034 -2.238 -2.435", "O -1.493 -0.880 -1.821", "O 1.113 0.263 -1.113", "W -0.048 1.874 1.012", "O 0.627 0.404 1.944", "O -1.447 1.433 0.106", "O -0.599 2.934 2.250", "F 1.131 2.918 -0.028", "H -1.886 -0.074 -1.426", "H 0.465 -2.907 0.682", "H 0.544 -0.519 1.602"], "the products' complex": ["O -0.437 -3.486 0.778", "W -0.707 -1.800 0.550", "O -0.430 -1.402 -1.130", "O -2.476 -1.327 0.966", "O 0.515 -0.889 1.625", "W 1.187 2.122 -0.811", "O 0.601 3.728 -1.004", "O 0.946 1.674 0.845", "O 0.168 1.035 -1.899", "F 3.026 2.084 -1.209", "H -3.045 -1.889 1.521", "H -0.080 0.094 -1.630", "H 0.733 0.055 1.397"]}, "run_times": ["search by a learned potential (OrbMol-v2) plus a model of solvation, 4 runs (11 to 13 atoms): 97 to 1,012 s each on 16 vCPUs (AMD EPYC, Intel Xeon).", "convergence of saddles, with the descents to their ends, by B3LYP-D4 in C-PCM water, in PySCF, 2 runs (13 atoms): 483 to 525 s each on 8 vCPUs (AMD EPYC).", "relaxation of the lowest candidates by B3LYP-D4 in C-PCM water, in PySCF, 4 runs (11 to 13 atoms): 404 to 708 s each on 8 vCPUs (AMD EPYC, Intel Xeon).", "vibrations by B3LYP-D4 in C-PCM water, in PySCF, 6 runs (11 to 13 atoms): 156 to 335 s each on 16 vCPUs (AMD EPYC).", "def2-TZVPD single points in PySCF, in four functionals in SMD water, and in ωB97M-V also in C-PCM and a vacuum, 9 runs (2 to 13 atoms): 11 to 757 s each on 4 vCPUs (AMD EPYC, Intel Xeon).", "search by a learned potential (OrbMol-v2) plus a model of solvation, 3 runs (2 to 7 atoms): 11 to 144 s each on 4 vCPUs (AMD EPYC).", "relaxation of the lowest candidates by B3LYP-D4 in C-PCM water, in PySCF, 3 runs (2 to 7 atoms): 12 to 78 s each on 4 vCPUs (AMD EPYC).", "vibrations by B3LYP-D4 in C-PCM water, in PySCF, 3 runs (2 to 7 atoms): 7 to 67 s each on 4 vCPUs (AMD EPYC)."]}